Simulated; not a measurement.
{"formula": "RbSnSe2S", "space_group": "P-1", "property": "refractive index and optical absorption", "method": {"name": "r²SCAN+rVV10 by independent particles, moved to HSE06's gap, without excitons, local fields, phonons or spin–orbit coupling", "program": "dft", "known_error": "In our tests on 54 crystals with direct gaps over 1.2 eV, it missed the refractive index measured below the gap by 3% on average, while Abbe numbers were about a quarter too high, and absorption near the edge was often only half the measured."}, "notes": ["Local fields, which are strong in a molecule or a molecular ion, would lower the index most along its bonds, and can halve the birefringence.", "The onsets share the error of HSE06's gap. In our tests on 150 semiconductors to which it gave 1 to 4 eV, HSE06 missed the measured gap by 0.3 eV on average, and was up to about 1 eV too narrow in ionic ones.", "Coordinates of k are in the reciprocal axes of the conventional cell.", "The remaining notes are on the crystal's structure and ground state.", "The gap in r²SCAN+rVV10 is typically 20 to 30% too narrow, by our tests."], "values": {"refractive_index_at_long_wavelengths": 2.42, "electronic_permittivity": 5.87, "refractive_index_at_589_nm": 2.68, "refractive_index_at_589_nm_by_polarisation": {"at 3° from b": 2.42, "at 18° from a": 2.68, "nearly perpendicular to the ab plane": 2.93}, "birefringence_at_long_wavelengths": 0.368, "birefringence_at_589_nm": 0.514, "abbe_number": null, "onset_of_direct_absorption_at_1_per_μm_eV": 2.28, "onset_above_band_gap_eV": 0.5, "onset_of_direct_absorption_at_10_per_μm_eV": 2.89, "direct_absorption_at_589_nm_per_μm": 0, "efficiency_of_an_ideal_solar_cell_0.5_μm_thick_by_direct_absorption_percent": 12.2}, "structure": {"cell": {"a": 6.879, "b": 6.612, "c": 8.004, "alpha": 93.5, "beta": 115.84, "gamma": 109.03}, "sites": [["Rb", "2i", 0.2483, 0.1803, 0.3806], ["Sn", "2i", 0.2216, 0.5214, 0.93], ["Se", "2i", 0.1874, 0.6366, 0.6155], ["Se", "2i", 0.3236, 0.1854, 0.9421], ["S", "2i", 0.2264, 0.6768, 0.2157]], "relaxed_in": "r²SCAN+rVV10", "starting_structure": "a calculated one from the Open Quantum Materials Database"}, "ground_state": {"method": "r²SCAN+rVV10", "program": "dft", "energy_above_hull_meV_per_atom": 2, "magnetic_order": "none"}, "notes_on_the_results": {"notes": ["Every transition is moved up by 0.60 eV, which makes the least direct gap 2.20 eV, as in HSE06. The band gap in HSE06 is 1.78 eV, and without phonons nothing is absorbed between the two.", "The transition across r²SCAN+rVV10's least direct gap, at a point near k = (0.09, −0.41, 0.01), is weak: its Kane energy 2|p|²/m is 0.03 eV, as a mean over polarisations. The first transition at that point whose mean Kane energy is 1 eV or more lies 1.77 eV higher.", "Some polarisation reaches 1 per μm at 2.23 eV, and at 2.68 eV all of them do, a spread of 0.46 eV. The first polarisation lies at 20° from a and the last at 40° from a, 60° apart.", "Up to 9 eV, the mean ε₂, smoothed by 0.1 eV, has peaks of 5.8 at 3.9 eV and 7.6 at 6.4 eV.", "The mean index rises by 0.2470 from 656 to 486 nm, for an Abbe number of 6.8, which doesn't count, since the crystal absorbs at or near those wavelengths.", "Sunlight (AM1.5G) offers 20.3 mA/cm² above the band gap of 1.78 eV, of which a film 500 nm thick on a mirror, with no reflection at its front, absorbs 9.1 by direct transitions. With only the radiative loss of a perfect absorber with that gap, a film's efficiency would be 12.2%. With so indirect a gap a real film also absorbs with a phonon's help, as silicon does, and could be far more efficient."]}, "run_times": {"this_property": ["HSE06 single point with band energies (10 atoms, 60 k-points, bands at 7 k-points): 40 s on 32 vCPUs (Intel Xeon).", "r²SCAN+rVV10 single point with independent-particle optics (10 atoms, 64 k-points, 115 bands, k·p interpolation between the k-points): 37 s on 4 vCPUs (AMD EPYC).", "r²SCAN+rVV10 single point with independent-particle optics (10 atoms, 64 k-points, 1 k-point for the optics, 20 empty bands): 24 s on 4 vCPUs (AMD EPYC).", "Together these used 25 vCPU-minutes."]}}